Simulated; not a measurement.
{"formula": "Sr2VO4", "space_group": "Pna2_1", "property": "surface energy and band edges", "of": {"face": "(2 0 1)", "terminations": ["O (out of 3 O), with O at 0.16 Å, O at 0.33 Å and V at 0.89 Å beneath it as cut", "O, with 2 O (out of 3 O) at 0.40 Å and V at 0.91 Å beneath it as cut"]}, "method": {"name": "r²SCAN+U (U = 1 eV on V) on a slab", "program": "dft"}, "notes": ["The cut isn't flat, but goes round some atoms.", "The cut breaks 22.4 Sr–O (2.50 to 2.86 Å) and 2.8 V–O (2.37 Å) bonds per nm², for the two new faces together.", "The slab's two sides differ, so its energy and stress are their means, and any pair of numbers is in the order of the terminations.", "With a U, the d or f electrons at a face may have several states, and no other was sought.", "The slab is bare and stoichiometric. A learned potential (PET-OMat) chose its cut.", "The remaining notes are on the crystal's structure and ground state.", "r²SCAN+U can choose the wrong magnetic order, or give one to a crystal that really has none.", "A U can give moments to a compound with one d electron that really has none, as it does the metal SrVO₃, and VO₂, whose ions really pair."], "caution": "Some of these results are doubtful; see the notes after them.", "values": {"mean_surface_energy_J_per_m2": null, "ionisation_energy_eV": null, "electron_affinity_eV": null}, "structure": {"cell": {"a": 14.03, "b": 5.805, "c": 10.136}, "sites": [["Sr", "4a", 0.0493, 0.2311, 0], ["Sr", "4a", 0.1205, 0.1903, 0.3569], ["Sr", "4a", 0.1301, 0.7292, 0.778], ["Sr", "4a", 0.2049, 0.6919, 0.1333], ["V", "4a", 0.0283, 0.2754, 0.6471], ["V", "4a", 0.2227, 0.6974, 0.4886], ["O", "4a", 0.0273, 0.4695, 0.2174], ["O", "4a", 0.012, 0.0647, 0.7693], ["O", "4a", 0.046, 0.7837, 0.0047], ["O", "4a", 0.1384, 0.3854, 0.5845], ["O", "4a", 0.1222, 0.8641, 0.5362], ["O", "4a", 0.2089, 0.4501, 0.9251], ["O", "4a", 0.1992, 1.14, 0.1315], ["O", "4a", 0.2426, 0.5074, 0.3535]], "relaxed_in": "r²SCAN+U (U = 1 eV on V)", "starting_structure": "a calculated one from the Materials Project", "slab": {"atoms": 168, "thickness_A": 17.3, "surface_cell": {"a": 5.8, "b": 24.65, "gamma": 90.0}}}, "ground_state": {"method": "r²SCAN+U", "program": "dft", "energy_above_hull_meV_per_atom": 8, "magnetic_order": "antiferromagnetic"}, "notes_on_the_results": {"notes": ["Those differ slightly, which adds to the error of any difference between the runs, and can by itself fail a check.", "As cut, the slab has an electric field inside, from a polar cut or from charge that passes between its sides, and it wasn't relaxed. Another termination of this face needn't have one. Such a field tilts a slab's levels, and makes its energy depend on its thickness. So its figures are unreliable, and none is given as a value.", "The remaining notes are on the crystal's structure and ground state.", "The crystal's relaxation moved far from the starting structure.", "Another structure of this formula, a measured one (COD 1008477) in space group I4/mmm, lies 8 meV per atom below the crystal."], "on_the_method": {"known_error": "None applies, since it gives no value."}}, "run_times": {"this_property": ["The learned potential PET-OMat, first guess at the structure, which DFT may not use (56 atoms): 15 s on 4 vCPUs (AMD EPYC).", "The learned potential PET-OMat, screening and relaxations of candidate slabs, 7 runs: from 8 s (at most 96 atoms) to 18 min (at most 200 atoms, 11 faces) on 16 vCPUs, summing to 26 min.", "r²SCAN+U single point, 4 runs (168 atoms, spin-polarised, cell with vacuum): from 35 min (4 k-points) to 2.1 h (8 k-points) on 32 vCPUs, summing to 4.8 h.", "r²SCAN+U single point, 21 runs (spin-polarised): from 41 s (56 atoms, 16 k-points) to 15 min (168 atoms, 8 k-points, cell with vacuum) on 16 vCPUs (AMD EPYC), summing to 99 min.", "r²SCAN+U single point, 9 runs (spin-polarised, cell with vacuum): from 12 min (112 atoms, 40 k-points) to 1.8 h (168 atoms, 40 k-points) on 32 vCPUs, summing to 6.8 h.", "r²SCAN+U relaxation in a fixed cell (56 atoms, 6 k-points, spin-polarised, cell with vacuum, 33 steps): 91 min on 16 vCPUs (AMD EPYC).", "r²SCAN+U relaxation in a fixed cell, 11 runs (spin-polarised): from 2.3 min (56 atoms, 24 k-points, 6 steps) to 61 min (168 atoms, 8 k-points, cell with vacuum, 21 steps) on 16 vCPUs (AMD EPYC), summing to 2.6 h.", "r²SCAN+U relaxation in a fixed cell, 4 runs (spin-polarised): from 16 min (56 atoms, 320 k-points, 7 steps) to 68 min (168 atoms, 21 k-points, cell with vacuum, 7 steps) on 32 vCPUs, summing to 2.5 h.", "r²SCAN+U single point with band energies, 3 runs (spin-polarised): from 25 s (56 atoms, 8 k-points, bands at 1 k-point) to 22 min (168 atoms, 10 k-points, bands at 22 k-points, cell with vacuum) on 16 vCPUs (AMD EPYC), summing to 34 min.", "r²SCAN+U single point with band energies (168 atoms, 40 k-points, bands at 22 k-points, spin-polarised, cell with vacuum): 33 min on 32 vCPUs (AMD EPYC).", "HSE06 single point with band energies (56 atoms, 8 k-points, bands at 2 k-points, spin-polarised): 2.4 min on 32 vCPUs (AMD EPYC).", "HSE06 single point (56 atoms, 6 k-points, spin-polarised, cell with vacuum): 1.8 h on 16 vCPUs (AMD EPYC).", "HSE06 single point, 2 runs (112 atoms, spin-polarised, cell with vacuum): 5.7 h (6 k-points) and 10 h (8 k-points) on 32 vCPUs (Intel Xeon).", "r²SCAN+U single point, with its SCF unconverged, 2 runs (168 atoms, 8 k-points, spin-polarised, cell with vacuum): 52 to 62 min each on 32 vCPUs (AMD EPYC).", "r²SCAN+U single point, out of memory, 3 runs (168 atoms, spin-polarised, cell with vacuum): from 24 s (8 k-points) to 44 s (40 k-points) on 32 vCPUs, summing to 1.7 min.", "HSE06 single point, with its SCF unconverged (112 atoms, 8 k-points, spin-polarised, cell with vacuum): 42 min on 32 vCPUs (Intel Xeon).", "Together these used 1205 vCPU-hours.", "These runs were for 7 cuts of its faces together."]}}